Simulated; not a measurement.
{"subject": "Diffusion of one W adatom on one layer of pseudomorphic Re on Ru(0001)", "series": ["Adatoms on one layer of pseudomorphic Re on Ru(0001), in which the adatom changes", "W adatoms on Ru(0001), with a pseudomorphic cap beneath them, in which the cap changes"], "substrate": "The cell has Re₁₆Ru₄₈ and one adatom, in 10.79 × 10.79 Å at 60°, and is 21.9 Å high. It was cut from the hcp crystal (a = 2.697 Å in r²SCAN+rVV10, and r²SCAN+rVV10's c/a of 1.577), with close-packed rows along x, and its lowest 32 atoms are held. The added element's arrangement is a chosen model, begun on the sites that continue the metal's own stacking, and wasn't compared with others, such as mixed, clustered or misfitted ones. The clean slab was relaxed in each semilocal method, also from one random shake, which found nothing lower by over 0.02 eV. No other reconstruction was tried, whatever the real face does.", "method": {"r²SCAN+rVV10": "Plane-wave PAW in the DFT code, with a cutoff of 450 eV (the middle of a smooth one), 3 × 3 k-points centred on Γ, Gaussian smearing of 0.15 eV extrapolated to zero, and a dipole correction. Sites and saddles were run without spin, unless a test of each found a lower magnetic state. Each site and saddle is converged to 0.03 eV/Å on DFT's own forces, and each saddle's DFT curvature along its path is negative or nearly zero, unless a doubt says otherwise. Forces had an SCF tolerance of 1e-6 eV an atom, which is looser than the default. Each energy had the default, and the program's search for lower electronic states.", "PBEsol": "Converged in the same way at its own lattice constant (-0.2%), with a cutoff of 420 eV. Its points began at r²SCAN+rVV10's, and it had no search of its own for other sites or paths.", "RPBE": "Converged in the same way at its own lattice constant (+1.4%), with a cutoff of 420 eV. Its points began at r²SCAN+rVV10's, and it had no search of its own for other sites or paths.", "search": "The learned potential PET-MAD-S v1.6.0, corrected to this case's 11 r²SCAN+rVV10 points, proposed the structures. From 6 unlike places it found 2 sites and traced 2 paths between sites, and 1 exchange with one surface atom, of which DFT followed the lowest if it came within about 0.6 eV of the hops. Every energy here is DFT's, but which sites a saddle joins, and the stability of each point in other directions, rest on that corrected potential. An exchange that DFT didn't follow can still end far below the adatom's lowest site.", "left_out": "The energies have no zero-point or thermal part, and no spin–orbit coupling. The cell is neutral, and the surface has no defects but those named."}, "known_errors": ["No measurement on a strained, capped, alloyed or partly covered metal was compared. Against 87 measured barriers on flat faces, mostly of metals, r²SCAN+rVV10's median error is 26% (0.08 eV), more often too high than too low, which misses our mark of 20%. Between cases that share an adatom or a substrate and differ by over 0.1 eV, it has the right order in 169 of 186 pairs, with a mean error of 47% of the mean difference. The measurements have errors too, and those of different laboratories sometimes differ severalfold. On the 67 that all three have, the median errors are 25% in r²SCAN+rVV10, 26% in PBEsol and 19% in RPBE.", "Against 26 measured adsorption energies of metal atoms, nearly all on metals, r²SCAN+rVV10's median error is 26% (0.53 eV; always guessing the measured median gives 15%), and it binds too strongly in 21. That misses our mark of 10%.", "A harder search from other starts, begun on another potential, was made for 24 random cases of this sort. It changed none of 31 barriers by over 0.03 eV, and 2 more had a value in only one of the searches. Rearranged structures are only met by chance, and it met one over 0.1 eV below the usual search's lowest in 1 of those cases. In one its lowest site was 1.6 eV (20%) higher.", "In 15 random cases on flat metals, two more layers with a finer k-mesh and more vacuum changed barriers by a mean of 0.01 eV (2% of their mean size) and at most 0.03 eV, and adsorption energies by a mean of 0.04 eV (1% or less of their mean size) and at most 0.14 eV. In 1 case the larger cell gave no barrier. In one more the two cells' lowest sites were unlike structures, 2.8 eV apart.", "In 11 random cases on flat metals, a wider cell changed barriers by a mean of 0.01 eV (3% of their mean size) and at most 0.07 eV, and adsorption energies by a mean of 0.04 eV (1% of their mean size) and at most 0.11 eV. In one more the two cells' lowest sites were unlike structures, 1.1 eV apart."], "meanings": "An adsorption energy is from the clean slab and the free atom, and is negative where the atom binds. A barrier for hopping is the highest saddle on the lowest route that was found from the adatom's lowest site to a copy of it, less that site's energy. A structure counts as rearranged, and not as a site, if an atom of the slab has left its place, or if the adatom lies over 2 Å below where it would touch the slab from above (by covalent radii).", "energies_eV": {"barrier for hopping, in the easiest direction": {"r²SCAN+rVV10": 0.513, "PBEsol": 0.533, "RPBE": 0.505}, "adsorption energy": {"r²SCAN+rVV10": -6.843, "PBEsol": -7.654, "RPBE": -6.401}}, "agreement_between_methods": ["The barrier for hopping spans 0.028 eV among these 3 methods, or 5% of their mean size.", "The adsorption energy spans 1.253 eV among these 3 methods, or 18% of their mean size.", "They agree on the sign of each energy that more than one of them gives."], "rates_per_second": {"about": "At 25, 100, 250 and 400 °C, for crossing one copy of that saddle from the site that its barrier counts from, by transition-state theory with no tunnelling or recrossing. Every method takes r²SCAN+rVV10's prefactors, which treat the adatom alone, on a held slab, as a quantum harmonic oscillator. The prefactors haven't been checked against measurements, and an error of 0.1 eV in a barrier changes a rate 49-fold at 25 °C and 5.6-fold at 400 °C.", "hopping, in the easiest direction": {"prefactor": "2.4e12, 2.4e12, 2.4e12, 2.4e12 (from vibrations of 2.9, 2.9 and 6.2 THz at the site, and 3.6 and 6.1 THz across the saddle)", "r²SCAN+rVV10": "5.0e3, 2.8e5, 2.7e7, 3.4e8", "PBEsol": "2.3e3, 1.5e5, 1.7e7, 2.4e8", "RPBE": "6.9e3, 3.6e5, 3.2e7, 3.9e8", "fastest_over_slowest": "3, 2.4, 1.9, 1.6"}}, "routes_in_r²SCAN+rVV10": {"barrier for hopping, in the easiest direction": "Routes of this height span the whole plane. On the corrected potential one of them has 2 moves, of 1.6 and 1.6 Å, and advances by (2.7, 0.0) Å."}, "sites_and_saddles_in_r²SCAN+rVV10": {"lowest site": {"place": "an hcp hollow (above an atom of the second layer)", "nearest_neighbours_A": "3 Re at 2.43", "height_over_the_clean_slab's_outermost_atom_A": 1.87, "most_displaced_atom_of_the_slab": "Re, by 0.09 Å", "adatom's_Bader_charge_e": 0.25, "adatom's_Hirshfeld_moment_muB": 0.0, "change_in_the_work_function_eV": -0.87, "atoms_around_the_adatom_A": "W 0.00 0.00 0.00; Re -1.40 -0.81 -1.81; Re 1.40 -0.81 -1.81; Re 0.00 1.62 -1.81; Re 0.00 -3.12 -1.85; Re 2.70 1.56 -1.85; Re -2.70 1.56 -1.85; Ru 0.00 0.00 -3.94"}, "saddle of the hop": {"energy_over_the_lowest_site_eV": 0.513, "place": "0.2 Å from a bridge", "nearest_neighbours_A": "2 Re at 2.37, 1 Re at 2.67", "height_over_the_clean_slab's_outermost_atom_A": 1.86, "most_displaced_atom_of_the_slab": "Re, by 0.16 Å", "adatom's_Bader_charge_e": 0.23, "adatom's_Hirshfeld_moment_muB": 0.0, "change_in_the_work_function_eV": -0.85, "adatom's_rough_share_of_the_motion_along_the_path": 0.9, "atoms_around_the_adatom_A": "W 0.00 0.00 0.00; Re 0.51 -1.39 -1.85; Re -0.95 1.14 -1.85; Re 1.78 1.03 -1.70; Re -2.22 -1.28 -1.78; Re 0.48 3.39 -1.86; Re 3.18 -1.29 -1.86; Ru -0.89 -0.51 -3.94; Re -3.61 1.05 -1.85; Re -0.90 -3.65 -1.85"}, "other site 1": {"energy_over_the_lowest_site_eV": 0.455, "place": "an fcc hollow (above no atom of the second layer)", "nearest_neighbours_A": "2 Re at 2.43, 1 Re at 2.44", "height_over_the_clean_slab's_outermost_atom_A": 1.88, "most_displaced_atom_of_the_slab": "Re, by 0.09 Å", "adatom's_Bader_charge_e": 0.24, "adatom's_Hirshfeld_moment_muB": 0.0, "change_in_the_work_function_eV": -0.87, "atoms_around_the_adatom_A": "W 0.00 0.00 0.00; Re 0.00 -1.61 -1.82; Re 1.40 0.81 -1.82; Re -1.40 0.81 -1.82; Re 2.70 -1.56 -1.88; Re -2.71 -1.56 -1.88; Re 0.00 3.12 -1.88"}}, "clean_surface": {"work_function_eV": {"r²SCAN+rVV10": 5.5, "PBEsol": 5.44, "RPBE": 5.15}, "top_layer's_d_band_centre_from_the_Fermi_level_eV": {"r²SCAN+rVV10": {"Re": -0.79}}}, "free_atom": {"moment_muB": {"r²SCAN+rVV10": 6.0, "PBEsol": 6.0, "RPBE": 6.0}, "note": "Each is that method's lowest state, while the real atom has 4 unpaired electrons (by ASE's table)."}, "run_times": ["r²SCAN+rVV10 relaxation of a bulk metal in the DFT code (2 atoms): 12 s on 8 vCPUs (AMD EPYC).", "r²SCAN+rVV10 relaxation of a clean slab (64 atoms): 336 s on 16 vCPUs (AMD EPYC).", "search for sites and paths on the learned potential PET-MAD-S v1.6.0 (65 atoms): 138 s on 8 vCPUs (Intel Xeon).", "r²SCAN+rVV10 single points that steer the search in the DFT code, 2 runs (65 atoms): 292 to 385 s each on 16 vCPUs (AMD EPYC 9755, Intel Xeon 6975P-C).", "search for sites and paths on the learned potential PET-MAD-S v1.6.0, corrected to the DFT points so far, 3 runs (65 atoms): 109 to 262 s each on 8 vCPUs (AMD EPYC).", "r²SCAN+rVV10 points that settle a minimum, and its search for lower states, in the DFT code, 2 runs (65 atoms): 380 to 716 s each on 16 vCPUs (AMD EPYC, AMD EPYC 9755).", "r²SCAN+rVV10 points that settle a saddle, and its search for lower states, in the DFT code (65 atoms): 863 s on 16 vCPUs (AMD EPYC).", "r²SCAN+rVV10 single point of a clean slab, with the search for lower states, in the DFT code (64 atoms): 319 s on 16 vCPUs (AMD EPYC).", "r²SCAN+rVV10 states of a free atom in the DFT code (1 atoms): 31 s on 8 vCPUs (AMD EPYC).", "r²SCAN+rVV10 single points for the adatom's vibrations in the DFT code, 2 runs (65 atoms): 261 to 800 s each on 16 vCPUs (AMD EPYC, Intel Xeon).", "PBEsol relaxation of a bulk metal in the DFT code (2 atoms): 8 s on 8 vCPUs (AMD EPYC).", "PBEsol relaxation of a clean slab, 2 runs (64 atoms): 15 to 173 s each on 16 vCPUs (AMD EPYC).", "PBEsol single point of a clean slab, with the search for lower states, in the DFT code (64 atoms): 188 s on 16 vCPUs (AMD EPYC).", "PBEsol states of a free atom in the DFT code (1 atoms): 13 s on 8 vCPUs (AMD EPYC).", "PBEsol points that settle a minimum, and its search for lower states, in the DFT code (65 atoms): 421 s on 16 vCPUs (AMD EPYC).", "PBEsol points that settle a saddle, and its search for lower states, in the DFT code (65 atoms): 272 s on 16 vCPUs (AMD EPYC).", "RPBE relaxation of a bulk metal in the DFT code (2 atoms): 8 s on 8 vCPUs (AMD EPYC).", "RPBE relaxation of a clean slab, 2 runs (64 atoms): 19 to 204 s each on 16 vCPUs (AMD EPYC).", "RPBE single point of a clean slab, with the search for lower states, in the DFT code (64 atoms): 184 s on 16 vCPUs (AMD EPYC).", "RPBE states of a free atom in the DFT code (1 atoms): 13 s on 8 vCPUs (AMD EPYC).", "RPBE points that settle a minimum, and its search for lower states, in the DFT code (65 atoms): 241 s on 16 vCPUs (AMD EPYC).", "RPBE points that settle a saddle, and its search for lower states, in the DFT code (65 atoms): 398 s on 16 vCPUs (AMD EPYC)."]}